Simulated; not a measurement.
{"formula": "K3OI", "space_group": "Pm-3m", "property": "point defect", "of": {"defect": "I on O's site"}, "method": {"name": "r²SCAN+rVV10 supercell at one k-point, searched from several starting structures in PBEsol, relaxed in VASP, given its energies by single points in our DFT code, corrected for its size, and set against HSE06's band edges", "program": "VASP 6.6.1 for the supercells' structures, with our DFT code for their energies, our DFT code for the band edges and the permittivity, and pydefect 0.10.1 for the correction", "known_error": "This sort of defect wasn't checked systematically, but donors' levels deeper than 0.1 eV were 0.4 eV from measured ones on average, and anion vacancies' 0.6 eV; formation energies were 0.5 eV off for Schottky and Frenkel pairs, nearly all in halides, and a like calculation of neutral oxygen vacancies was 0.8 eV off. All those tests but the oxygen vacancies' had VASP's energies for the supercells, and not our DFT code's. The cells weren't relaxed again in our DFT code, which would usually change the energies only slightly."}, "notes": ["Charges from +1 to −1 were calculated, in a supercell of 50 atoms whose images lie 11.7 Å apart. There, at one mean-value k-point, away from Γ, VASP relaxed ten defect structures with PBEsol, and then, with r²SCAN+rVV10, the best at each charge that the defect held. A relaxation stops, often at its first step in the second functional, once it is predicted to gain under 4 meV more in the first or 8 meV in the second, and that gain is counted. One that runs out of steps may have up to 50 meV left. The size correction (after Kumagai and Oba) uses a static permittivity of 7.8.", "Only the nearest neighbours are listed, so longer bonds may be left out.", "The remaining notes are on the crystal's structure and ground state.", "The gap in r²SCAN+rVV10 is typically 20 to 30% too narrow, by our tests."], "caution": "Some of these results are doubtful; see the notes after them.", "structure": {"cell": {"a": 5.25}, "sites": [["K", "3c", 0, 0.5, 0.5], ["O", "1b", 0.5, 0.5, 0.5], ["I", "1a", 0, 0, 0]], "relaxed_in": "r²SCAN+rVV10", "starting_structure": "a measured one from the Crystallography Open Database"}, "values": {"host_band_gap_eV": 2.37, "stable_charges": [1, 0], "further_charges_may_be_stable": true, "transition_levels": [{"charges": "+1/0", "above_valence_band_eV": 2.3, "below_conduction_band_eV": 0.08, "kind": "shallow donor"}], "formation_energy_with_fermi_level_at_valence_band_top_eV": {"+1": 0.24, "0": 2.53}, "formation_energy_with_fermi_level_in_mid_gap_eV": 1.42, "growth_for_these_energies": {"favours_the_defect": "most", "chemical_potentials_from_elements_at_0_K_eV": {"I": -3.48, "O": -3.72}, "in_equilibrium_with": ["elemental K", "solid K₁₀O₃I₄ from Alexandria"]}, "opposite_growth": {"chemical_potentials_from_elements_at_0_K_eV": {"I": -2.52, "O": -1.57}, "in_equilibrium_with": ["solid K₂O from the Materials Project", "solid K₅IO₆ (structure by analogy)"], "adds_to_formation_energy_eV": 1.19}}, "ground_state": {"method": "r²SCAN+rVV10", "program": "our DFT code", "energy_above_hull_meV_per_atom": 0, "magnetic_order": "none"}, "notes_on_the_results": {"notes": ["Aligned by the mean electrostatic potential, HSE06's valence-band top lies 0.67 eV below r²SCAN+rVV10's, and its conduction-band bottom 0.18 eV above r²SCAN+rVV10's, whose gap is 1.51 eV with the supercell's settings. These values leave out spin–orbit coupling, which hardly changes the ground state's gap. Unless it is said below, a deep level stays put while those edges move, so its depth changes by that edge's shift.", "The formation energies and levels are from single points in our DFT code with r²SCAN+rVV10, at the same k-point, on the structures that VASP relaxed: the perfect cell's and the defect's at a charge of +1. The elements' energies are our DFT code's too, as the chemical potentials are. The structures, the spins, the orbitals that decide which states count and the band masses are VASP's. So are r²SCAN's own gap and band edges above.", "The level (+1/0) is shallow: no deeper state of its electron was found by a search that began in PBEsol, and a hydrogen-like model with a calculated band mass of 0.35 free-electron masses binds it by roughly 0.077 eV.", "At a charge of +1, it has 6 K at 3.08 Å, where O had 6 K at 2.62 Å.", "At a charge of −1 the extra electrons spread widely from each of the search's usual starting structures that settled in PBEsol, whose conduction band lies too low. So four distorted starting structures were relaxed again at a k-point where that band lies 0.61 eV higher. None gave a settled structure with those electrons localised in the gap. A DX centre isn't ruled out.", "I₂ and O₂ are taken as no richer than at 1000 K and 1 bar, and all else is at 0 K. The supercell's shape and volume were held, and the strain around this I reaches its images, so the formation energies may be too high or too low.", "The remaining notes are on the crystal's structure and ground state.", "Learned potentials relaxed some other structures of this formula and put them higher, and DFT didn't calculate them, so one may still be lower."]}, "run_times": {"this_property": ["Our DFT code, r²SCAN single point, 2 runs (5 atoms): 5 s (54 k-points) and 5 s (256 k-points) on 4 vCPUs (AMD EPYC).", "Our DFT code, r²SCAN single point with band energies, 2 runs (5 atoms, 54 k-points): 5 s (bands at 2 k-points) and 7 s (bands at 36 k-points) on 4 vCPUs (AMD EPYC).", "Our DFT code, HSE06 single point (5 atoms, 54 k-points): 9 s on 16 vCPUs (AMD EPYC).", "Our DFT code, r²SCAN single point with band energies (5 atoms, 128 k-points, bands at 4 k-points): 6 s on 4 vCPUs (AMD EPYC).", "Our DFT code, r²SCAN DFPT Γ-point phonons, permittivity and Born charges with their ground state (5 atoms, 5×5×5 k-mesh, further k-points of its own for the field's response): 32 s on 4 vCPUs (AMD EPYC).", "pydefect, finite-size charge corrections, 9 runs: 1 to 4 s each on 4 vCPUs (AMD EPYC), summing to 29 s.", "Our DFT code, r²SCAN+rVV10 single point, 2 runs (50 atoms, 1 k-point): 8 s and 32 s (charged cell) on 4 vCPUs (Intel Xeon).", "Our DFT code, r²SCAN+rVV10 single point with band energies (5 atoms, 128 k-points, bands at 4 k-points): 5 s on 4 vCPUs (Intel Xeon).", "Its runs, timed or not, include those on the perfect crystal, and any on an element, but not those behind its hull of competing phases."]}}